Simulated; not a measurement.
{"formula": "AuRu2O3F6", "space_group": "Cm", "property": "a calculation that gave no result", "of": {"calculation": "a fit to the energies of spin orders", "settings": {"transition": "Curie"}}, "method": {"name": "a fit to the energies of spin orders, for the crystal as relaxed in r²SCAN", "program": "The DFT code for the ground state"}, "notes": ["The remaining notes are on the crystal's structure and ground state.", "The magnetic orders were compared without spin–orbit coupling, which is strong on Ru, and can change which is lowest.", "r²SCAN can choose the wrong magnetic order, or give one to a crystal that really has none."], "caution": "Some of these results are doubtful; see the notes after them.", "structure": {"cell": {"a": 9.005, "b": 5.48, "c": 7.48, "beta": 109.15}, "sites": [["Au", "2a", 0, 0, 0], ["Ru", "2a", 0.3281, 0, 0.6588], ["Ru", "2a", 0.5997, 0, 0.4031], ["O", "2a", 0.4209, 0, 0.473], ["O", "4b", 0.1919, 0.25, 0.5664], ["F", "2a", 0.2821, 0, 0.888], ["F", "2a", 0.7653, 0, 0.303], ["F", "4b", 0.4957, 0.2395, 0.7939], ["F", "4b", 0.4966, 0.2423, 0.205]], "relaxed_in": "r²SCAN", "starting_structure": "a calculated one from the Alexandria database"}, "ground_state": {"method": "r²SCAN", "program": "dft", "energy_above_hull_meV_per_atom": 56, "magnetic_order": "ferrimagnetic"}, "notes_on_the_results": {"notes": ["Those differ slightly, which adds to the error of any difference between the runs, and can by itself fail a check.", "The calculation in r²SCAN gave no ordering temperature. The couplings were to be fitted to the energies of collinear orders. 14 runs were made, in cells of up to 24 atoms, of which 9 are left out, for moments that changed their sizes or directions. The k-meshes have 60 to 120 points. That leaves too few to fix the couplings, so there are no values. Spins that turn over or change size with their order don't follow a Heisenberg model.", "The remaining notes are on the crystal's structure and ground state.", "The crystal's relaxation began in space group C2/m with 12 atoms in the primitive cell, and didn't keep that symmetry.", "Without a U, the gap in r²SCAN of a compound with moments on an open d shell can be several times too narrow."]}, "run_times": {"this_calculation": ["r²SCAN single point, 2 runs (12 atoms, 120 k-points, spin-polarised): 28 to 32 s each on 4 vCPUs (AMD EPYC).", "r²SCAN single point, 9 runs (24 atoms, spin-polarised): from 16 s to 23 s (both of those: 60 k-points) on 16 vCPUs (AMD EPYC), summing to 2.8 min.", "r²SCAN single point, 2 runs (12 atoms, 120 k-points, spin-polarised): 85 to 92 s each on 4 vCPUs (AMD EPYC).", "r²SCAN single point, 4 runs (24 atoms, spin-polarised): from 44 s (72 k-points) to 56 s (64 k-points) on 16 vCPUs (AMD EPYC), summing to 3.3 min.", "Together these used 1.9 vCPU-hours."]}}